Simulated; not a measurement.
{"formula": "WMo3Se2S6", "space_group": "P3m1", "property": "refractive index and optical absorption", "method": {"name": "r²SCAN+rVV10 by independent particles, moved to HSE06's gap, without excitons, local fields, phonons or spin–orbit coupling", "program": "dft", "known_error": "In our tests on 54 crystals with direct gaps over 1.2 eV, it missed the refractive index measured below the gap by 3% on average, while Abbe numbers were about a quarter too high, and absorption near the edge was often only half the measured."}, "notes": ["Local fields would lower the index and the absorption most for light polarised perpendicular to its layers. In our tests on four layered semiconductors, that index less the one within the layers was 0.2 to 0.6 too high, so a large birefringence may be half the real one, and a small one many times too small or of the wrong sign. If p, d or f levels of W form a band edge, spin–orbit coupling mixes them, which can brighten a weak or forbidden transition, though not one that parity forbids, and can shrink the spread between polarisations.", "The onsets share the error of HSE06's gap. In our tests on 150 semiconductors to which it gave 1 to 4 eV, HSE06 missed the measured gap by 0.3 eV on average, and was up to about 1 eV too narrow in ionic ones."], "caution": "Some of these results are doubtful; see the notes after them.", "structure": {"cell": {"a": 3.203, "c": 25.244}, "sites": [["W", "1a", 0, 0, 0], ["Mo", "1a", 0, 0, 0.4912], ["Mo", "1b", "1/3", "2/3", 0.2458], ["Mo", "1b", "1/3", "2/3", 0.7452], ["Se", "1a", 0, 0, 0.6781], ["Se", "1a", 0, 0, 0.8123], ["S", "1a", 0, 0, 0.1846], ["S", "1a", 0, 0, 0.3071], ["S", "1b", "1/3", "2/3", 0.0615], ["S", "1b", "1/3", "2/3", 0.4299], ["S", "1b", "1/3", "2/3", 0.5524], ["S", "1b", "1/3", "2/3", 0.9385]], "relaxed_in": "r²SCAN+rVV10", "starting_structure": "a calculated one from the Alexandria database"}, "values": {"refractive_index_at_long_wavelengths": 3.47, "electronic_permittivity": 12.2, "refractive_index_at_589_nm": 4.38, "refractive_index_at_589_nm_by_polarisation": {"across c": 4.96, "along c": 3.22}, "birefringence_at_long_wavelengths": 0.778, "birefringence_at_589_nm": 1.737, "abbe_number": null, "onset_of_direct_absorption_at_1_per_μm_eV": 1.94, "onset_above_band_gap_eV": 0.78, "onset_of_direct_absorption_at_10_per_μm_eV": 2.16, "direct_absorption_at_589_nm_per_μm": 6.9, "efficiency_of_an_ideal_solar_cell_0.5_μm_thick_by_direct_absorption_percent": 13.4}, "ground_state": {"method": "r²SCAN+rVV10", "program": "dft", "energy_above_hull_meV_per_atom": 10, "magnetic_order": "none"}, "notes_on_the_results": {"notes": ["Every transition is moved up by 0.28 eV, which makes the least direct gap 1.26 eV, as in HSE06. The band gap in HSE06 is 1.16 eV, and without phonons nothing is absorbed between the two.", "The transition across r²SCAN+rVV10's least direct gap, at K, is forbidden or nearly so: its Kane energy 2|p|²/m is under 0.01 eV. The first transition at that point whose mean Kane energy is 1 eV or more lies 0.70 eV higher.", "Direct absorption that is under 1 per μm, but can still matter in a thick piece, begins at the least direct gap of 1.26 eV.", "Some polarisation reaches 1 per μm at 1.94 eV, and at 2.46 eV all of them do, a spread of 0.53 eV. By axis, it is first reached at 1.94 eV across c and 2.46 eV along c.", "Up to 8 eV, the mean ε₂, smoothed by 0.1 eV, has peaks of 18 at 3.1 eV and 13 at 5.4 eV.", "Light of 589 nm lies above the direct gap, so the index there is the real part of a complex one, which we haven't tested and which can change fast with the wavelength. The mean index rises by 0.4272 from 656 to 486 nm, for an Abbe number of 7.9, which doesn't count, since the crystal absorbs at or near those wavelengths.", "The mean indices, the absorption, its onsets and the efficiency are from n and k averaged over the three principal polarisations, whose permittivities are the eigenvalues of the complex tensor. The electronic permittivity is the mean of those eigenvalues in the static limit, and so needn't be the mean index squared. At 589 nm the three polarisations have indices of 3.22, 4.96 and 4.96, and coefficients 4πk/λ of 0.08, 10 and 10 per μm. Where the polarisations differ much, a real film or powder can be far from their mean, depending on its grains' size and orientation.", "Sunlight (AM1.5G) offers 41.8 mA/cm² above the band gap of 1.16 eV, of which a film 500 nm thick on a mirror, with no reflection at its front, absorbs 17.2 by direct transitions. With only the radiative loss of a perfect absorber with that gap, a film's efficiency would be 13.4%.", "Spin–orbit coupling, which is left out, narrows the least direct gap by 0.14 eV, and may move the onsets by as much.", "The remaining notes are on the crystal's structure and ground state.", "At its size, the gap in r²SCAN+rVV10 is typically 20 to 40% too narrow, by our tests, and can be under half the real one."]}, "run_times": {"this_property": ["HSE06 single point with band energies (12 atoms, 144 k-points, bands at 4 k-points): 84 s on 16 vCPUs (AMD EPYC).", "HSE06 single point (12 atoms, 144 k-points): 2.5 min on 16 vCPUs (AMD EPYC).", "r²SCAN+rVV10 single point with independent-particle optics, 2 runs (12 atoms, 225 k-points): 47 s (1 k-point for the optics, 37 empty bands) and 5.5 min (65 empty bands, k·p interpolation between the k-points) on 4 vCPUs (AMD EPYC).", "Together these used 88 vCPU-minutes."]}}